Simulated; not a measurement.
{"formula": "Ge4Te3Se", "space_group": "R3m", "property": "second-order optical susceptibility", "method": {"name": "r²SCAN perturbation theory to third order, for the electrons at low frequency with the ions held, on the structure from r²SCAN+rVV10", "program": "The DFT code, with our own scripts for the figures over directions", "known_error": "The error of these figures isn't known, since our tests against measurement counted no such run."}, "notes": ["The response has local fields but no excitons, and keeps r²SCAN's own gap, which is about 0.3 eV on its k-mesh, though a mesh can miss the band edges.", "The values leave out spin–orbit coupling.", "The remaining notes are on the crystal's structure and ground state.", "The ground state's two gaps alone don't show whether spin–orbit coupling has inverted the bands."], "caution": "Some of these results are doubtful; see the notes after them.", "values": {"powder_d_pm_per_V": null, "largest_d_with_pump_and_harmonic_polarised_alike_pm_per_V": null}, "structure": {"cell": {"a": 8.236, "c": 10.785}, "sites": [["Ge", "3a", 0, 0, 0], ["Ge", "9b", 0.1575, 0.8425, 0.3335], ["Te", "9b", 0.1664, 0.8336, 0.802], ["Se", "3a", 0, 0, 0.4559]], "relaxed_in": "r²SCAN+rVV10", "starting_structure": "an ordered model of a disordered alloy, made by putting other elements into a structure from the Materials Project or the Crystallography Open Database and relaxing it with the learned potential PET-OMat"}, "ground_state": {"method": "r²SCAN+rVV10", "program": "dft", "energy_above_hull_meV_per_atom": 47, "magnetic_order": "none"}, "notes_on_the_results": {"notes": ["This run failed a check, so its figures are only in these notes, as calculated, and aren't given as values. In r²SCAN+rVV10 the least direct gap is only 0.34 eV, which is too small for us to rely on a response of third order.", "d = χ⁽²⁾/2 in pm/V, with x along a and z along c: d₂₂ = +1774, d₃₁ = −1482, d₃₃ = +566, and symmetry gives the rest.", "Kurtz and Perry's root mean square over orientations, as for a powder, is 1861 pm/V. With the pump and its harmonic polarised alike, d reaches 2824 pm/V, at θ = 66° from z and φ = 30° from x.", "The electrons' refractive index at low frequency is 6.203 for light polarised across c and 5.597 along it. Miller's ratio, the powder's d over the cube of the mean susceptibility of 35.1, is 0.043 pm/V. The run bounds its own numerical error at 0.74 pm/V in an entry of d.", "The remaining notes are on the crystal's structure and ground state.", "In r²SCAN+rVV10, a gap as narrow as this crystal's is often half the real one, or less."]}, "run_times": {"this_property": ["r²SCAN DFPT Raman tensors and χ⁽²⁾ with their ground state (8 atoms, 4×4×4 k-mesh, 7×7×7 k-mesh for the density and further k-points of its own for the field's response): 63 min on 16 vCPUs (AMD EPYC)."]}}